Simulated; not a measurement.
{"film": "amorphous In–Ga–Zn oxide (In:Ga:Zn = 2:1:1)", "defect": "one added Cl", "method": "Plane-wave PAW DFT in our DFT code, at the one k-point (¼, ¼, ¼) and at the film's own fixed lattice. r²SCAN found the structures, with the middle of a smooth cutoff at 330 eV in the searches and then at 540 eV. HSE06, DD-PBE0 and HISS are single points at those structures, at 510 eV. DD-PBE0 has 1/ε∞ = 0.267 of exact exchange, by the film's calculated ε∞, and HISS is a double range-separated hybrid. An even number of electrons was relaxed without spin, and then tested for a lower magnetic state in r²SCAN, but not in the hybrids. \"HSE06, relaxed\" is no single point, but has each structure converged again in HSE06. At each charge DFT relaxed starting structures about the site. Where a first round of those gave a form of the wanted sort, with an even number of electrons, a learned potential proposed more. The lowest form of that sort was taken, which needn't be the lowest in the cell. Where hops were searched, it then settled, step by step, into any lower minimum that it reaches with its charge kept, either over less than 0.2 eV or, if that minimum is no hop away, by a way no higher than its lowest hop. The film wasn't annealed about it. Only the ion Cl⁻ was searched, between the film's atoms or in the place of an O that it pushes out. The first starts lay within about 3.5 Å of the chosen O, and were followed wherever they relaxed to. A formation energy has the Fermi level at the same method's conduction edge, counts Cl from ½Cl₂ at rest, and has Kumagai and Oba's correction for a charge's images. A site that has no such form, as one that traps nothing, has no value. Two sites that lead to one form count once. Each quantity is over the sites that have it in all the methods shown, if there are at least four, and a method that lacks over a fifth of its sites isn't shown. Any groups are by the metals about the defect's anion, or for a level or a filling about the O that was taken out.", "film's_making": "The film is modelled by 8 cubic, periodic and stoichiometric cells of 171 atoms, with no surface and no hydrogen of their own. A learned potential cooled each from a melt, at 10 K/ps from 1,900 to 700 K, at no pressure. r²SCAN relaxed the cells to zero pressure, though a cube keeps a shear stress of about 1 GPa, and aged them: it put a vacancy (neutral, and +2) or a proton at each O, or a hydride beside each metal atom, relaxed, undid that and relaxed again, and kept any form that was over 0.04 eV lower with no O–O or metal–metal bond. A wider search can still find lower ones. A sputtered or ALD film isn't made so, and its structure may differ.", "known_errors": {"levels": "At 30 sites of ten such defects in three compositions, r²SCAN's search was repeated with up to twice the starts and other random shakes. Of their 55 forms, 51 kept their energy within 0.05 eV. The other four differed by 0.3 to 0.5 eV (20 to 35% of r²SCAN's mean gap), two each way, so a search can miss a lower form. In cells four times as large, relaxed again in r²SCAN at the lower cutoff and with no new search, 55 formation energies moved by 0.13 eV, and 39 levels by 0.12 (root mean squares; both about 9% of that gap). Those of charged added O, of two holes and of two trapped electrons moved by up to 0.5. At the same structures, 16 r²SCAN levels differed in VASP by 0.04 eV, and 47 formation energies by 0.08 (root mean squares; 3 and 6% of that gap)."}, "lab_check": {"levels": "No energy or level of this defect in an amorphous film was compared with a measurement, so those and their trends with composition are unchecked. In crystals, the enthalpies of making ZnCl₂, GaCl₃ and InCl₃ from their metals' oxides and Cl₂, with O₂ given off, were compared with measured ones, at 298 K and with r²SCAN's harmonic modes. HSE06's were 0.06 eV off for each Cl (a root mean square; 25% of these small enthalpies), within our bar of 0.2 eV, r²SCAN's 28%, DD-PBE0's 24% and HISS's 9%. HSE06's changes between metals were off by 12% of the measured changes, within our bar of 50%. None has dispersion, which would lower these open crystals, so errors may cancel there. HSE06's gap of amorphous InGaZnO₄ is 21% under measured ones, and DD-PBE0's and HISS's are 8 to 9% over."}, "density_g/cm³": 6.1, "sites": "8 in 8 cells, each an O that was chosen at random, apart from its cell's others", "of_which_are_in_a_lower_form_of_their_cell,_to_which_the_defect_led,_and_needn't_be_typical": 1, "of_which_had_their_hops_searched,_and_so_could_settle_lower": 8, "mean_gap_eV": {"r²SCAN": 1.27, "HSE06": 2.35, "DD-PBE0": 3.21, "HISS": 3.28, "HSE06, relaxed": 2.41}, "the formation energy at charge −1, in eV": {"sites": 8, "mean": {"r²SCAN": -1.03, "HSE06": -0.87, "DD-PBE0": -1.28, "HISS": -1.45, "HSE06, relaxed": -0.91}, "standard_deviation": {"r²SCAN": 0.53, "HSE06": 0.5, "DD-PBE0": 0.49, "HISS": 0.46, "HSE06, relaxed": 0.51}, "least": {"r²SCAN": -1.8, "HSE06": -1.62, "DD-PBE0": -2.0, "HISS": -2.03, "HSE06, relaxed": -1.65}, "most": {"r²SCAN": -0.27, "HSE06": -0.11, "DD-PBE0": -0.53, "HISS": -0.66, "HSE06, relaxed": -0.15}}}